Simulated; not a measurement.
{"formula": "InAl3Sb4", "space_group": "P-43m", "property": "Seebeck coefficient against doping and temperature", "of": {"carriers": "electrons"}, "method": {"name": "Boltzmann equation at a constant relaxation time, on r²SCAN's bands with spin–orbit coupling and without rVV10", "program": "The DFT code and BoltzTraP2 26.3.1"}, "notes": ["BoltzTraP2 interpolated the bands from 105 k-points that symmetry leaves distinct, and misses further points near the edges by about 1 meV.", "Each mass is that of one parabolic band with as many electrons and the same conductivity or Seebeck coefficient.", "While one sign of carrier conducts, the coefficient depends on how the relaxation time changes with energy, and not on its length. The second set of values has scattering in proportion to the density of states, which in doped crystals missed measurements by more, nearly always falling short, and sometimes had the wrong sign.", "Doping only moves the Fermi level in the static crystal's bands, which is crude at 10²¹ per cm³. Phonon drag and polarons are left out, and whether the crystal can be so doped or so heated isn't calculated.", "The remaining notes are on the crystal's structure and ground state.", "Without spin–orbit coupling, a narrow gap in r²SCAN+rVV10 of a compound of Sb, Te, Hg or Tl can be too wide as well as too narrow.", "With spin–orbit coupling a gap in r²SCAN+rVV10 is usually too narrow, so it needn't be nearer the real one than the gap without."], "caution": "Some of these results are doubtful; see the notes after them.", "structure": {"cell": {"a": 6.245}, "sites": [["In", "1a", 0, 0, 0], ["Al", "3c", 0, 0.5, 0.5], ["Sb", "4e", 0.2582, 0.2582, 0.2582]], "relaxed_in": "r²SCAN+rVV10", "starting_structure": "an ordered model of a disordered alloy, made by putting other elements into a structure from the Materials Project or the Crystallography Open Database and relaxing it with the learned potential PET-OMat"}, "values": {"net_doping_per_cm3": [1e+18, 1e+19, 1e+20, 1e+21], "seebeck_coefficient_microvolt_per_K": {"300 K": [-362, -180, -68, -55], "600 K": [-483, -292, -153, -100], "900 K": [-579, -397, -236, -136]}, "seebeck_coefficient_with_scattering_by_density_of_states_microvolt_per_K": {"300 K": [-286, -115, -12, -24], "600 K": [-388, -198, -50, -38], "900 K": [-452, -264, -98, -52]}, "conductivity_over_relaxation_time_1e18_per_ohm_m_s": {"300 K": [0.095, 0.92, 6.9, 61], "600 K": [0.08, 0.78, 6.6, 62], "900 K": [0.071, 0.7, 6.5, 62]}, "undoped_seebeck_coefficient_microvolt_per_K": {"600 K": -88, "900 K": -58}, "undoped_seebeck_coefficient_with_scattering_by_density_of_states_microvolt_per_K": {"600 K": -420, "900 K": -212}, "undoped_conductivity_over_relaxation_time_1e18_per_ohm_m_s": {"600 K": 0.00024, "900 K": 0.012}, "undoped_carriers_of_each_sign_per_cm3": {"600 K": 1600000000000000.0, "900 K": 9.2e+16}, "fermi_level_above_the_conduction_band_bottom_eV": {"300 K": [-0.04, 0.04, 0.18, 0.44], "600 K": [-0.15, -0.02, 0.15, 0.42], "900 K": [-0.29, -0.11, 0.1, 0.4]}, "conductivity_mass_in_electron_masses": {"300 K": [0.3, 0.31, 0.41, 0.46], "600 K": [0.35, 0.36, 0.42, 0.46], "900 K": [0.4, 0.41, 0.44, 0.46]}, "seebeck_mass_in_electron_masses": {"300 K": [0.36, 0.37, 0.5, 1.9], "600 K": [0.46, 0.48, 0.67, 1.8], "900 K": [0.71, 0.73, 0.94, 1.8]}, "highest_power_factor_over_relaxation_time_1e10_W_per_m_K2_s": {"300 K": 19, "600 K": 62, "900 K": 110}, "doping_at_that_power_factor_per_cm3": {"300 K": 1e+21, "600 K": 1e+21, "900 K": 1e+21}, "seebeck_coefficient_at_that_power_factor_microvolt_per_K": {"300 K": -55, "600 K": -100, "900 K": -136}, "with_a_coefficient_of_at_least_100_microvolt_per_K": {"highest_power_factor_over_relaxation_time_1e10_W_per_m_K2_s": {"300 K": 3.2}, "doping_at_that_power_factor_per_cm3": {"300 K": 2e+19}, "seebeck_coefficient_at_that_power_factor_microvolt_per_K": {"300 K": -126}}, "gap_of_these_bands_eV": 1.0}, "ground_state": {"method": "r²SCAN+rVV10", "program": "dft", "energy_above_hull_meV_per_atom": 6, "magnetic_order": "none"}, "notes_on_the_results": {"notes": ["The undoped crystal's own electrons and holes change the coefficient by 10 μV/K or more up to 10¹⁸ per cm³ at 900 K, and the second set's often at heavier doping and lower temperature too. Those values hang on the gap, and on giving electrons and holes the same relaxation time. r²SCAN usually makes a gap too narrow. HSE06 gives these bands a gap of 1.27 eV.", "The bands have a gap of 1.00 eV, against a gap of 1.21 eV without spin–orbit coupling.", "Within 0.3 eV of their bottom, the conduction bands have minima at Γ (one valley) and at R (one valley, 0.03 eV higher). Valleys with a barrier of under 15 meV between them count as one.", "The undoped values hang on the gap, and the coefficient above all on the assumption that electrons and holes have the same relaxation time. At 600 and 900 K they hold only for a perfect crystal, since a real one's defects can outnumber so few carriers. At 300 K the gap is too wide for the sums to give them.", "The highest power factor is sought among the dopings of 10¹⁷ to 10²¹ per cm³ that give the coefficient the carriers' own sign, and leave the Fermi level within 0.5 eV of the gap. At 300, 600 and 900 K it is still rising at one of those limits. At 300 K its coefficient is under 100 μV/K in size, so the carriers' own conduction of heat would leave a poor thermoelectric."], "on_the_method": {"known_error": "In our only tests with gaps over 1 eV in r²SCAN, on three oxides and TiCoSb, whose gaps reach 2.2 eV, it fell short of all 14 measured coefficients, typically by a third."}}, "run_times": {"this_property": ["r²SCAN single point, 2 runs (8 atoms): 6 s (54 k-points) and 9 s (256 k-points) on 4 vCPUs (AMD EPYC).", "r²SCAN single point with band energies, 2 runs (8 atoms, 54 k-points): 7 s (bands at 19 k-points) and 7 s (bands at 2 k-points) on 4 vCPUs (AMD EPYC).", "r²SCAN+SOC single point with band energies, 3 runs (8 atoms, 54 k-points): from 11 s (bands at 19 k-points) to 17 s (bands at 64 k-points) on 16 vCPUs (AMD EPYC), summing to 42 s.", "r²SCAN+SOC single point with band energies (8 atoms, 54 k-points, bands at 4 k-points): 14 s on 4 vCPUs (AMD EPYC).", "BoltzTraP2, band interpolation and Boltzmann transport (8 atoms, 24 bands, 105 irreducible k-points): 14 s on 4 vCPUs (AMD EPYC).", "BoltzTraP2, band interpolation and search for valleys (8 atoms, 24 bands, 105 irreducible k-points): 9 s on 4 vCPUs (AMD EPYC).", "Together these used 16 vCPU-minutes."]}}